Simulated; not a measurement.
{"formula": "BaMg2O3", "space_group": "Immm", "property": "lattice thermal conductivity", "of": {"temperature_K": 600}, "method": {"name": "the phonons' Boltzmann equation with three-phonon, four-phonon and isotope scattering, and wave-like tunnelling between branches, on forces from r²SCAN", "program": "The DFT code, phono3py 4.13 and FourPhonon 1.3, with our own scripts for the force constants", "known_error": "In our test of r²SCAN near 300 K on 7 crystals with such strongly damped phonons, it was typically a factor of 1.4 from the measured value, and mostly too low."}, "notes": ["The crystal is taken as perfectly ordered, and any mixing of its elements on one kind of site, as in a solid solution, would usually lower the conductivity, and greatly if their masses differ widely.", "The conductivity is a mean over directions, for the perfect lattice as it is at 0 K, whether or not that survives to this temperature.", "The force constants were fitted to the forces in 156 randomly displaced supercells, with Born charges found by perturbation theory with r²SCAN.", "The strongest bonds set the cubic forces' share, which says little of a loosely held atom.", "The carriers' medians are weighted by the heat that each mode carries, and that of the free path needn't be the product of the other two. These medians follow whichever modes still carry the heat, so more scattering can raise them.", "Branches are counted from the lowest at each wavevector.", "The phonons' mesh has 1,950 wavevectors, and a listed mode's share of the heat is that of all its equivalent wavevectors together. The modes nearest Γ also stand for the longer waves that the mesh misses, so their shares, and those of the lowest frequencies, depend on the mesh.", "Tunnelling between branches is in the conductivity, and is left out of the shares of the heat and of the medians.", "The grains' walls are taken to scatter every phonon. The values by axis within one grain have the bulk crystal's tunnelling.", "An element's sites are numbered in the order in which the structure lists them.", "Wavevectors q are in the reciprocal axes of the conventional cell.", "The remaining notes are on the crystal's structure and ground state.", "The gap in r²SCAN is typically 20 to 30% too narrow, by our tests."], "caution": "Some of these results are doubtful; see the notes after them.", "values": {"conductivity_W_per_m_K": 4.8, "conductivity_by_axis_W_per_m_K": {"a": 4.9, "b": 5.7, "c": 4.0}, "isotopically_pure_conductivity_W_per_m_K": 4.9, "conductivity_in_100_nm_grains_W_per_m_K": 3.9, "conductivity_by_axis_within_one_100_nm_grain_W_per_m_K": {"a": 4.3, "b": 4.6, "c": 2.9}, "frequency_below_which_heat_is_carried_in_100_nm_grains_cm-1": {"50%": 211, "90%": 429}, "percent_of_heat_by_the_lowest_three_branches_in_100_nm_grains": 38, "lattice_thermal_diffusivity_mm2_per_s": 1.6, "isochoric_heat_capacity_MJ_per_m3_K": 2.95, "heat_carriers": {"median_free_path_nm": 3.6, "median_speed_km_per_s": 3.3, "median_lifetime_ps": 1.4, "percent_of_heat_capacity_that_carries_half_the_heat": 3.8}, "frequency_below_which_heat_is_carried_cm-1": {"50%": 117, "90%": 414}, "percent_of_heat_by_frequency_cm-1": {"0 to 50": 28, "50 to 100": 21, "100 to 150": 4, "150 to 200": 6, "200 to 250": 8, "250 to 300": 7, "300 to 350": 7, "350 to 400": 7, "400 to 450": 7, "over 450": 5}, "percent_of_heat_by_branch": {"1": 17, "2": 18, "3": 16, "4": 4, "5": 6, "6": 6, "7 to 18": 33}, "modes_that_carry_the_most_heat": [{"branch": 1, "at": "q = (0, 1/13, 0)", "equivalent_wavevectors": 2, "frequency_cm-1": 24, "speed_km_per_s": 3.7, "lifetime_ps": 150, "percent_of_heat": 4.7}, {"branch": 2, "at": "q = (0, 0, 1/5)", "equivalent_wavevectors": 2, "frequency_cm-1": 25, "speed_km_per_s": 3.8, "lifetime_ps": 130, "percent_of_heat": 4.4}, {"branch": 3, "at": "q = (0, 1/13, 1/5)", "equivalent_wavevectors": 4, "frequency_cm-1": 55, "speed_km_per_s": 5.7, "lifetime_ps": 17, "percent_of_heat": 2.2}, {"branch": 3, "at": "q = (1/15, 0, 0)", "equivalent_wavevectors": 2, "frequency_cm-1": 37, "speed_km_per_s": 5.7, "lifetime_ps": 24, "percent_of_heat": 1.8}, {"branch": 3, "at": "q = (0, 0, 1/5)", "equivalent_wavevectors": 2, "frequency_cm-1": 40, "speed_km_per_s": 6.2, "lifetime_ps": 20, "percent_of_heat": 1.8}, {"branch": 3, "at": "q = (1/15, 1/13, 1/5)", "equivalent_wavevectors": 8, "frequency_cm-1": 67, "speed_km_per_s": 5.2, "lifetime_ps": 7.1, "percent_of_heat": 1.4}, {"branch": 2, "at": "q = (1/15, 1/13, 0)", "equivalent_wavevectors": 4, "frequency_cm-1": 30, "speed_km_per_s": 3.4, "lifetime_ps": 28, "percent_of_heat": 1.2}, {"branch": 3, "at": "q = (1/15, 0, 1/5)", "equivalent_wavevectors": 4, "frequency_cm-1": 52, "speed_km_per_s": 5.5, "lifetime_ps": 9.9, "percent_of_heat": 1.2}], "heat_capacity_weighted_anharmonic_linewidth_percent_of_frequency": 4.2, "cubic_forces_at_classical_thermal_displacements_percent_of_harmonic": 21, "four_phonon_percent_of_heat_carrying_phonons_scattering": 14, "tunnelling_percent_of_conductivity": 12}, "structure": {"cell": {"a": 3.593, "b": 4.175, "c": 10.579}, "sites": [["Ba", "2a", 0, 0, 0], ["Mg", "4i", 0, 0, 0.3089], ["O", "2c", 0.5, 0.5, 0], ["O", "4j", 0.5, 0, 0.2163]], "relaxed_in": "r²SCAN", "starting_structure": "a calculated one from the Open Quantum Materials Database"}, "ground_state": {"method": "r²SCAN", "program": "dft", "energy_above_hull_meV_per_atom": 46, "magnetic_order": "none"}, "notes_on_the_results": {"notes": ["The conductivity would be 16% higher without four-phonon scattering, and 1% lower in the relaxation-time approximation.", "Our own correction for the longest sound waves, which phono3py's mesh samples poorly, gives 10% of the conductivity.", "Tunnelling isn't calculated again for the mean values without four-phonon scattering, with one isotope of each element and in grains, but is held at 0.57 W/(m K).", "By the fitted force constants, the lowest optical mode at Γ is 110 cm⁻¹, moving the atoms mostly along a, with 41% of its kinetic energy on Ba, 30% on Mg and 29% on O (24% on O2); and the lowest mode of the waves that double the cell, at the zone-boundary point q = (0, 0, 1), is 60 cm⁻¹, moving the atoms mostly along a, with 96% of its kinetic energy on Ba.", "At 600 K its phonons are strongly damped. Heat then also shifts their frequencies, which is left out, and can change the value by a third or more.", "A separate calculation of its harmonic spectrum, by frozen waves, found no imaginary mode at its own wavevectors."]}, "run_times": {"this_property": ["Drawing of randomly displaced supercells: 1 s on 4 vCPUs (AMD EPYC).", "r²SCAN single point, 160 runs: from 5 s (24 atoms, 2×2×2 k-mesh) to 15 s (30 atoms, 12 k-points) on 4 vCPUs (AMD EPYC), summing to 21 min.", "r²SCAN DFPT permittivity and Born charges with their ground state (6 atoms, 128 k-points, further k-points of its own for the field's response): 9 s on 4 vCPUs (Intel Xeon 6975P-C).", "phono3py and FourPhonon, phonon Boltzmann transport with three-phonon scattering and randomly sampled four-phonon processes, after a fit of force constants to given forces (6 atoms, 1,950 three-phonon q-points): 3.4 min on 16 vCPUs (AMD EPYC).", "Together these used 2.3 vCPU-hours."]}}